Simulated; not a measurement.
{"formula": "AgWSbO6", "space_group": "P-31c", "property": "Mössbauer parameters", "of": {"nucleus": "121Sb"}, "method": {"name": "r²SCAN", "program": "dft", "known_error": "In our tests its isomer shifts missed 16 measured ones by 0.5 mm/s on average, and its quadrupole couplings missed 83 measured ones of various elements, three of them Sb's, by 10% in the median."}, "notes": ["The parameters are for atoms at rest. Velocities are for the γ ray of 37.13 keV. The coupling is eQVzz, for the ground level's tabulated quadrupole moment Q of −543 mb (Stone, IAEA, INDC(NDS)-0833, 2021).", "The isomer shift is against InSb, from the density at the nucleus by a straight line that is fitted to the measured shifts of 16 sites. In our tests that line put InSb itself at +0.47 mm/s, and not at zero. How well it ranks similar crystals hasn't been tested.", "Spin–orbit coupling is left out, which can move the gradients at and beside W and Sb. In our tests it moved some heavy elements' by next to nothing, and Bi's in Bi₂Se₃ by over half.", "The remaining notes are on the crystal's structure and ground state.", "r²SCAN puts Cu's and Ag's filled d levels too high, so such a compound's gap is typically 0.8 to 1.5 eV too narrow, and can close."], "values": {"sites": {"Sb": {"isomer_shift_mm_per_s": 7.58, "quadrupole_coupling_mm_per_s": -0.79, "Vzz_1e21_V_per_m2": 1.79, "asymmetry": 0, "Vzz_axis": "along c"}}}, "structure": {"cell": {"a": 5.274, "c": 10.08}, "sites": [["Ag", "2b", 0, 0, 0], ["W", "2c", "1/3", "2/3", 0.25], ["Sb", "2d", "2/3", "1/3", 0.25], ["O", "12i", 0.0087, 0.3894, 0.1432]], "relaxed_in": "r²SCAN", "starting_structure": "a calculated one from the Alexandria database"}, "ground_state": {"method": "r²SCAN", "program": "dft", "energy_above_hull_meV_per_atom": 109, "magnetic_order": "none"}, "notes_on_the_results": {"notes": ["By Löwdin's projections, Sb's valence shell holds 1.01 s and 1.71 p electrons, of which the p orbital along the axis of Vzz holds 0.56 electrons, and the two across it 0.58 each on average. These counts move charge from anions to cations, so they compare only between sites with like neighbours, and to about 0.03 electron. In our tests an imbalance of under 0.2 electron followed the gradient poorly. In a few test crystals an s electron was worth about −19 mm/s of shift, and a p electron +1."]}, "run_times": {"this_property": ["r²SCAN single point with electric field gradients (18 atoms, 196 k-points): 16 s on 4 vCPUs (AMD EPYC).", "r²SCAN single point (18 atoms, 196 k-points): 21 s on 4 vCPUs (AMD EPYC).", "Together these used 2.5 vCPU-minutes."]}}